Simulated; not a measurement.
{"formula": "ZrI3", "space_group": "P6_3/mcm", "property": "phonon-limited electrical resistivity", "method": {"name": "An attempt at harmonic phonons and their coupling to the electrons by linear response in r²SCAN, without spin–orbit coupling", "program": "dft", "known_error": "In our tests, several metals that have been made had an imaginary phonon in PBEsol, and of the 48 that didn't, three had one in r²SCAN."}, "notes": ["The second relaxation and the linear response have no dispersion forces."], "values": {"resistivity_300K_microohm_cm": null}, "structure": {"cell": {"a": 7.32, "c": 6.521}, "sites": [["Zr", "2b", 0, 0, 0], ["I", "6g", 0.3295, 0, 0.25]], "relaxed_in": "r²SCAN+rVV10", "starting_structure": "a calculated one from the Materials Project"}, "ground_state": {"method": "r²SCAN+rVV10", "program": "dft", "energy_above_hull_meV_per_atom": 0, "magnetic_order": "none"}, "notes_on_the_results": {"notes": ["No value is given. In r²SCAN it has an imaginary harmonic phonon, of 19.1i meV at q = (0.5, 0, 0) in the reciprocal axes of the cell that is given. The crystal may distort, or be held by its atoms' own motion, or the functional may be wrong. In that phonon, Zr has 96% of the atoms' mean square displacement. That displacement is 96% along c. Of the mean square motion between Zr and its nearest neighbours (I), 21% is along the bonds and the rest across them. For the linear response, the crystal was first relaxed again in r²SCAN, where its volume is 8.7% larger and its cell's proportions change by 3%."]}, "run_times": {"this_property": ["r²SCAN single point (8 atoms, 4×4×4 k-mesh): 6 s on 4 vCPUs (AMD EPYC).", "r²SCAN relaxation (8 atoms, 150 k-points, 6 steps): 21 s on 4 vCPUs (AMD EPYC).", "r²SCAN relaxation (8 atoms, 392 k-points, 2 steps): 7 s on 16 vCPUs (AMD EPYC).", "r²SCAN DFPT electron–phonon coupling with its ground state, Boltzmann resistivity and Eliashberg equations, stopped early after an imaginary phonon (8 atoms, 6×6×6 k-mesh, 2×2×2 q-mesh): 2.4 min on 60 vCPUs (Intel Xeon).", "Together these used 2.4 vCPU-hours."]}}